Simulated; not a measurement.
{"formula": "Li8SrCd4", "space_group": "I4/mmm", "property": "Bader charges", "method": {"name": "r²SCAN, with Bader's analysis of the density", "program": "our DFT code", "known_error": "In our tests on over 100 crystals, our DFT code's and VASP's mean charges of an element differed by 0.01 e in the median, and by about 0.3 e at most, in perchlorates, where our DFT code's match a calculation with all the electrons."}, "notes": ["A Bader charge is not an oxidation state: in a salt it's usually smaller, and in an alloy it also counts how the atoms share the space.", "Our own script averages the atoms' charges, and gives any maximum of the density on a bond between two like atoms of a non-metal or metalloid to those atoms.", "Electrons between the atoms, as in an electride, count as an atom's unless the density has a maximum there."], "values": {"mean_charges_e": {"Li": 0.84, "Sr": 1.27, "Cd": -2.01}, "mean_basin_volumes_Å3": {"Li": 4.4, "Sr": 24.9, "Cd": 55.6}}, "structure": {"cell": {"a": 9.981, "c": 5.683}, "sites": [["Li", "8i", 0.3513, 0, 0], ["Li", "8j", 0.2692, 0.5, 0], ["Sr", "2a", 0, 0, 0], ["Cd", "8f", 0.25, 0.25, 0.25]], "relaxed_in": "r²SCAN", "starting_structure": "a calculated one from the Alexandria database"}, "ground_state": {"method": "r²SCAN", "program": "our DFT code", "energy_above_hull_meV_per_atom": 14, "magnetic_order": "none"}, "run_times": {"this_property": ["Our DFT code, r²SCAN single point with Bader charges (13 atoms, 320 k-points): 11 s on 4 vCPUs (AMD EPYC)."]}}